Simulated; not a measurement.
{"formula": "Cs2VI2Br4", "space_group": "I4/mmm", "property": "refractive index and optical absorption", "method": {"name": "r²SCAN+U+rVV10 by independent particles, moved to HSE06's gap, without excitons, local fields, phonons or spin–orbit coupling", "program": "dft", "known_error": "In our test on PbTe, whose gap spin–orbit coupling nearly closes, this method falsely made it a solar cell of 28% efficiency."}, "notes": ["Spin–orbit coupling, which is left out, may change the gap and this spectrum.", "HSE06 can hold up moments and open a false gap in a compound that is really a metal, as many with one d electron or a mixed valence are.", "The onsets share the error of HSE06's gap. In our tests on 44 magnetic insulators of 3d metals, HSE06 missed the measured gap, mostly an edge of absorption, by 0.7 eV on average, and was usually too wide.", "The remaining notes are on the crystal's structure and ground state.", "The ground state's two gaps alone don't show whether spin–orbit coupling has inverted the bands.", "In our tests on five chlorides and bromides, the gap in r²SCAN with a U was up to 1.5 eV too narrow.", "With spin–orbit coupling a gap in r²SCAN+U+rVV10 is usually too narrow, unless the bands are inverted, so it needn't be nearer the real one than the gap without.", "r²SCAN+U+rVV10 can choose the wrong magnetic order, or give one to a crystal that really has none.", "A U can give moments to a compound with one d electron that really has none, as it does the metal SrVO₃, and VO₂, whose ions really pair."], "caution": "Some of these results are doubtful; see the notes after them.", "structure": {"cell": {"a": 7.772, "c": 10.653}, "sites": [["Cs", "4d", 0, 0.5, 0.25], ["V", "2a", 0, 0, 0], ["I", "4e", 0, 0, 0.2587], ["Br", "8h", 0.2257, 0.2257, 0]], "relaxed_in": "r²SCAN+U+rVV10 (U = 1 eV on V)", "starting_structure": "a calculated one from the Alexandria database"}, "values": {"refractive_index_at_long_wavelengths": 2.22, "electronic_permittivity": 4.94, "refractive_index_at_589_nm": 2.02, "refractive_index_at_589_nm_by_polarisation": {"across c": 2.16, "along c": 1.7}, "birefringence_at_long_wavelengths": 0.106, "birefringence_at_589_nm": 0.513, "abbe_number": null, "onset_of_direct_absorption_at_1_per_μm_eV": 1.42, "onset_above_band_gap_eV": 0.32, "onset_of_direct_absorption_at_10_per_μm_eV": 1.64, "direct_absorption_at_589_nm_per_μm": 3.6, "efficiency_of_an_ideal_solar_cell_0.5_μm_thick_by_direct_absorption_percent": 24.4}, "ground_state": {"method": "r²SCAN+U+rVV10", "program": "dft", "energy_above_hull_meV_per_atom": 80, "magnetic_order": "ferromagnetic", "kind_of_order_is_decided_in_this_method": false}, "notes_on_the_results": {"notes": ["Spin–orbit coupling takes much of r²SCAN+U+rVV10's gap, so this spectrum, which lacks it, may be far from the real one.", "Every transition is moved up by 0.79 eV, which makes the least direct gap 1.24 eV, as in HSE06. The band gap in HSE06 is 1.11 eV, and without a phonon or the flip of a spin nothing is absorbed between the two.", "The transition across r²SCAN+U+rVV10's least direct gap, at Γ, is forbidden or nearly so: its Kane energy 2|p|²/m is under 0.01 eV. The first transition at that point whose mean Kane energy is 1 eV or more lies 2.29 eV higher.", "Some polarisation reaches 1 per μm at 1.38 eV, and at 1.50 eV all of them do, a spread of 0.12 eV. By axis, it is first reached at 1.40 eV across c and 1.50 eV along c.", "Up to 8 eV, the mean ε₂, smoothed by 0.1 eV, has peaks of 3.4 at 1.8 eV, 2.6 at 2.6 eV, 4.5 at 3.9 eV and 1.9 at 5.9 eV.", "Light of 589 nm lies above the direct gap, so the index there is the real part of a complex one, which we haven't tested and which can change fast with the wavelength. The mean index rises by 0.4408 from 656 to 486 nm, for an Abbe number of 2.3, which doesn't count, since the crystal absorbs at or near those wavelengths.", "Sunlight (AM1.5G) offers 44.1 mA/cm² above the band gap of 1.11 eV, of which a film 500 nm thick on a mirror, with no reflection at its front, absorbs 32.8 by direct transitions. With only the radiative loss of a perfect absorber with that gap, a film's efficiency would be 24.4%. That is as uncertain as the absorption near the edge.", "The shift exceeds the gap that it corrects, so the strength of the absorption near the edge is uncertain. Where that absorption is strong, the index is uncertain too, even at long wavelengths. In a magnet one shift for all transitions is crude, and those within an ion's own shell, which colour many such crystals, are missing. If p, d or f levels of I form a band edge, spin–orbit coupling mixes them, which can brighten a weak or forbidden transition, though not one that parity forbids, and can shrink the spread between polarisations.", "The order of its spins splits polarisations that the given structure makes alike, so the spread of the onsets is unsure, and the birefringence may owe something to that order.", "The remaining notes are on the crystal's structure and ground state.", "The magnetic order is undecided, since the lowest states are too close to rank with confidence. The spins lie 7.7 Å or more apart and hardly couple, so they would be paramagnetic at all but the lowest temperatures.", "The gap depends on the order: in r²SCAN+U+rVV10 and on the same k-points, another state, with opposed spins and no net moment, has a gap that is 0.13 eV wider."]}, "run_times": {"this_property": ["HSE06 single point with band energies (9 atoms, 3×3×3 k-mesh, bands at 5 k-points, spin-polarised): 36 s on 16 vCPUs (Intel Xeon).", "r²SCAN+U+rVV10 single point with independent-particle optics (9 atoms, 128 k-points, 107 bands, k·p interpolation between the k-points, spin-polarised): 54 s on 16 vCPUs (Intel Xeon).", "r²SCAN+U+rVV10 single point with independent-particle optics (9 atoms, 128 k-points, 1 k-point for the optics, 18 empty bands, spin-polarised): 36 s on 16 vCPUs (Intel Xeon).", "Together these used 34 vCPU-minutes."]}}